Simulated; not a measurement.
{"formula": "NaAlH4", "space_group": "I4_1/a", "property": "dielectric response", "method": {"name": "r²SCAN perturbation theory, at 0 K", "program": "dft", "known_error": "In our tests against measurements, in r²SCAN, electronic permittivities of main-group and closed-shell compounds were typically 4% too high (65 crystals), and static ones under 20 were 4% off (85, mostly measured at room temperature)."}, "notes": ["The indices and the reflectance, at normal incidence, hold well below the gap and above the vibrations, and the polarisability is by Clausius and Mossotti's relation. A single permittivity is a mean over directions, and the single index and the reflectance follow from the mean electronic permittivity. The principal indices are listed lowest first, and the birefringence is their spread.", "Tensors have x along a and y in the plane of a and b, and a Born tensor is that of the atom at its site's listed position, with a row for each direction of the field.", "The listed frequencies are harmonic, at Γ and transverse, with each degenerate set given once. Stability away from Γ wasn't calculated.", "The remaining notes are on the crystal's structure and ground state.", "The gap in r²SCAN is typically 20 to 30% too narrow, by our tests."], "caution": "The crystal's structure or ground state is in some doubt; see the notes after the results.", "values": {"static_permittivity": 8.48, "electronic_permittivity": 3.03, "ionic_permittivity": 5.44, "refractive_index": 1.74, "principal_refractive_indices": [1.73, 1.73, 1.766], "birefringence": 0.036, "reflectance_below_the_gap": 0.073, "electronic_polarisability_Å3_per_formula_unit": 6.55, "static_permittivity_tensor": [[8.87, 0, 0], [0, 8.87, 0], [0, 0, 7.69]], "electronic_permittivity_tensor": [[2.99, 0, 0], [0, 2.99, 0], [0, 0, 3.12]], "born_charges_e": [{"site": "Na", "mean": 1.14, "tensor": [[1.17, -0.02, 0], [0.02, 1.17, 0], [0, 0, 1.08]]}, {"site": "Al", "mean": 1.81, "tensor": [[1.7, 0.01, 0], [-0.01, 1.7, 0], [0, 0, 2.03]]}, {"site": "H", "mean": -0.74, "tensor": [[-0.69, 0.07, -0.12], [0.06, -0.75, 0.08], [-0.09, 0.1, -0.78]]}], "infrared_active_frequencies_cm-1": [153, 170, 386, 587, 731, 909, 1689, 1720], "permittivity_that_each_adds": [0.38, 2.27, 0.62, 1.0, 0.87, 0.06, 0.08, 0.16], "other_optical_frequencies_cm-1": [127, 130, 198, 200, 485, 542, 589, 778, 827, 855, 877, 885, 1725, 1752, 1810, 1814], "highest_polar_longitudinal_frequency_cm-1": 1795}, "measured": ["Measured: highest zone-centre phonon 1762 cm⁻¹ (Raman)."], "structure": {"origin_choice": 2, "cell": {"a": 4.957, "c": 11.052}, "sites": [["Na", "4a", 0, 0.25, 0.125], ["Al", "4b", 0, 0.25, 0.625], ["H", "16f", 0.1403, 0.013, 0.7055]], "relaxed_in": "r²SCAN", "starting_structure": "a measured one from the Crystallography Open Database"}, "ground_state": {"method": "r²SCAN", "program": "dft", "energy_above_hull_meV_per_atom": 0, "magnetic_order": "none"}, "notes_on_the_results": {"notes": ["Of the 5.44 that the ions add to the mean permittivity, 2.27 comes from the vibration at 170 cm⁻¹ (kinetic energy 57% Na and 35% Al), 1.00 from that at 587 cm⁻¹ (94% H) and 0.87 from that at 731 cm⁻¹ (92% H). The lowest vibration that adds 0.1 or more is at 153 cm⁻¹ (57% Na and 40% Al), and adds 0.38. The polar vibrations' mean frequency, weighted by what each adds and taken over inverse squares, is 230 cm⁻¹.", "The lowest optical vibration's kinetic energy is 90% Na, and the highest one's 100% H.", "The structure's symmetry forbids piezoelectricity.", "The remaining notes are on the crystal's structure and ground state.", "Its volume ends 5% smaller than in the measured structure from which it began, which is beyond the usual error.", "Only estimates put some other structures of this formula higher, so one may still be lower. They rest partly on a stored DFT result in the DFT code's r²SCAN, and partly on structures that a learned potential relaxed, and DFT didn't."]}, "run_times": {"this_property": ["r²SCAN DFPT Γ-point phonons, permittivity and Born charges with their ground state (12 atoms, 75 k-points, further k-points of its own for the field's response): 28 s on 16 vCPUs (Intel Xeon)."]}}